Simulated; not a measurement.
{"formula": "CsCuSeBr6", "space_group": "C2", "property": "band gap", "method": {"name": "HSE06, without phonons or spin–orbit coupling, but for the values that name the coupling", "program": "dft", "known_error": "In our tests on 80 compounds of Cu or Ag, HSE06 missed the measured gap by 0.35 eV on average, and was usually too narrow."}, "notes": ["HSE06's band edges were sought on its k-mesh, at points where the ground state's bands lie at or near their edges, and where its own levels pointed to a narrower gap. So a place that symmetry doesn't fix is usually taken from those bands, and is only rough.", "Coordinates of k are in the reciprocal axes of the conventional cell.", "The remaining notes are on the crystal's structure and ground state.", "r²SCAN binds monovalent Cu in halides too weakly against divalent Cu and the metal, by 0.3 to 0.5 eV for each Cu atom in our tests against measurement. So it makes the real CuCl, CuBr and CuI unstable, and halides with less Cu too stable."], "structure": {"cell": {"a": 6.634, "b": 12.946, "c": 7.276, "beta": 97.71}, "sites": [["Cs", "2a", 0, 0, 0], ["Cu", "2b", 0, 0.4195, 0.5], ["Se", "2b", 0, 0.7079, 0.5], ["Br", "4c", 0.1697, 0.5477, 0.3343], ["Br", "4c", 0.2358, 0.823, 0.326], ["Br", "4c", 0.2376, 0.2273, 0.2096]], "relaxed_in": "r²SCAN+rVV10", "starting_structure": "a calculated one from the Alexandria database"}, "values": {"band_gap_eV": 1.84, "gap_type": "indirect, but nearly direct", "valence_top_at": "near k = (0.24, 1, 0.24)", "conduction_bottom_at": "near k = (0.27, 0, 0.12)", "least_direct_gap_eV": 1.86, "least_direct_gap_at": "near k = (0.24, 1, 0.24)", "band_gap_with_spin_orbit_eV": 1.77}, "ground_state": {"method": "r²SCAN+rVV10", "program": "dft", "energy_above_hull_meV_per_atom": 135, "band_gap_eV": 0.95, "magnetic_order": "none"}, "notes_on_the_results": {"notes": ["The gap with spin–orbit coupling is HSE06's, less the 0.07 eV that the coupling takes from the gap in r²SCAN on this structure."]}, "run_times": {"this_property": ["HSE06 single point with band energies (9 atoms, 4×4×4 k-mesh, bands at 5 k-points): 34 s on 16 vCPUs (Intel Xeon).", "r²SCAN single point, 2 runs (9 atoms): 16 s (36 k-points) and 30 s (120 k-points) on 4 vCPUs (Intel Xeon).", "r²SCAN single point with band energies (9 atoms, 80 k-points, bands at 130 k-points): 20 s on 16 vCPUs (Intel Xeon).", "r²SCAN single point with band energies, 2 runs (9 atoms, 80 k-points): 29 s (bands at 15 k-points) and 37 s (bands at 36 k-points) on 4 vCPUs (Intel Xeon).", "r²SCAN+SOC single point with band energies (9 atoms, 60 k-points, with a search for the band edges over many further k-points): 69 s on 16 vCPUs (Intel Xeon).", "Together these used 40 vCPU-minutes.", "Of these, the runs added for a study of the band edges with spin–orbit coupling (methods run: r²SCAN, r²SCAN+SOC) used 31 vCPU-minutes.", "A calculation may also rest on runs that weren't added for it."]}}